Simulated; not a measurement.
{"formula": "HgSe", "space_group": "P3_221", "property": "point defect", "of": {"defect": "F on Se's site"}, "method": {"name": "HSE06 supercell at one k-point, with the atoms held where r²SCAN+rVV10 left them after a search in PBEsol, and corrected for its size", "program": "VASP 6.6.1, with our DFT code for the band gap and the permittivities, and pydefect 0.10.1 for the correction", "known_error": "Twenty donors' levels were 0.13 eV from measured ones on average, but the eight deeper than 0.1 eV were 0.3 off and the worst 1.2."}, "notes": ["Charges from +1 to −1 were calculated, in a supercell of 54 atoms whose images lie 12.3 Å apart. There, at one mean-value k-point, away from Γ, VASP relaxed eleven defect structures with PBEsol, and then, with r²SCAN+rVV10, the best at each charge that the defect held. A relaxation stops, often at its first step in the second functional, once it is predicted to gain under 4 meV more in the first or 8 meV in the second, and that gain is counted. One that runs out of steps may have up to 50 meV left. The size correction (after Kumagai and Oba) uses a static permittivity of 20 to 29 by axis.", "Only the nearest neighbours are listed, so longer bonds may be left out.", "The remaining notes are on the crystal's structure and ground state.", "Without spin–orbit coupling, a narrow gap in r²SCAN+rVV10 of a compound of Sb, Te, Hg or Tl can be too wide as well as too narrow."], "values": {"host_band_gap_eV": 1.42, "stable_charges": [1, -1], "transition_levels": [{"charges": "+1/-1", "above_valence_band_eV": 1.16, "below_conduction_band_eV": 0.26}]}, "structure": {"cell": {"a": 4.299, "c": 9.793}, "sites": [["Hg", "3a", 0.3041, 0, "2/3"], ["Se", "3b", 0.4857, 0, "1/6"]], "relaxed_in": "r²SCAN+rVV10", "starting_structure": "a calculated one from the Materials Project"}, "ground_state": {"method": "r²SCAN+rVV10", "program": "our DFT code", "energy_above_hull_meV_per_atom": 0, "magnetic_order": "none"}, "notes_on_the_results": {"notes": ["VASP then ran HSE06 on three of the defect's structures and on the perfect cell, with the atoms held. Those are the states that were stable in r²SCAN or might become so, and the hybrid hasn't tested any other charge. The valence-band top is the perfect cell's highest level, moved by r²SCAN's step from its k-point to the true top, and the gap of 1.4 eV is HSE06's by our DFT code. These values leave out spin–orbit coupling, which narrows the ground state's gap by 0.02 eV.", "As the Fermi level rises through the gap, the defect's charge goes from +1 to −1. (+1/−1) lies 1.16 eV above the valence-band top and 0.26 eV below the conduction-band bottom. It takes more than one electron at once (negative U), and there the charge 0 lies 0.25 eV higher by a hydrogen-like estimate.", "Counting from the valence-band top, the study from r²SCAN+rVV10's energies, in the same gap, has (+1/−1) at 0.94 eV.", "At a charge of +1, it has 2 Hg at 2.27 to 2.29 Å, where Se had 2 Hg at 2.52 Å, and lies 0.8 Å off the site. At a charge of −1, it has 4 Hg at 2.47 to 2.84 Å, where Se had 2 Hg at 2.52 Å (of which 1 Hg is now 3.02 Å away), and lies 1.2 Å off the site."]}, "run_times": {"this_property": ["Our DFT code, r²SCAN single point, 2 runs (6 atoms): 6 s (81 k-points) and 8 s (243 k-points) on 4 vCPUs.", "Our DFT code, r²SCAN single point with band energies, 5 runs (6 atoms): from 3 s (81 k-points, bands at 19 k-points) to 16 s (81 k-points, bands at 69 k-points) on 4 vCPUs, summing to 39 s.", "Our DFT code, HSE06 single point with band energies (6 atoms, 144 k-points, bands at 2 k-points): 47 s on 16 vCPUs (AMD EPYC).", "Our DFT code, r²SCAN DFPT Γ-point phonons, permittivity and Born charges with their ground state (6 atoms, 196 k-points, further k-points of its own for the field's response): 79 s on 4 vCPUs (AMD EPYC 9R45).", "pydefect, finite-size charge corrections, 12 runs: 2 s each on 4 vCPUs, summing to 24 s.", "Its runs, timed or not, include those on the perfect crystal, and the semilocal search for the defect's structures."]}}